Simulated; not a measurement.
{"formula": "SrMo(PO4)2", "space_group": "P-1", "property": "electric field gradients and quadrupole couplings", "method": {"name": "r²SCAN+U (U = 2.7 eV on Mo)", "program": "dft", "known_error": "In our tests on 74 crystals, none a known magnet or with a U, 83 quadrupole couplings lay typically 10% from the measured ones, but small ones can be far off, and in four salts with nearly degenerate d orbitals Fe's Mössbauer splittings were mostly 1.6 to 3 times too large."}, "notes": ["The gradients are for atoms at rest. Vzz is the tensor's principal value of largest size. A coupling is the size of eQVzz/h, for the isotope's tabulated quadrupole moment Q (Stone, IAEA, INDC(NDS)-0833, 2021). A site's number counts its element's sites in the structure's order.", "The gradients are those of the magnetic state, whose order, uneven filling of the orbitals or slight distortion can give a site a gradient or an asymmetry that the structure's symmetry forbids. Where it makes a site's atoms differ, the largest is given. An NQR line leaves out the hyperfine field of that order, which would split it.", "The remaining notes are on the crystal's structure and ground state.", "The gap in r²SCAN+U may be too narrow, but a U on Mo or W can also open a gap in a crystal that is really a metal.", "r²SCAN+U can choose the wrong magnetic order, or give one to a crystal that really has none."], "caution": "Some of these results are doubtful; see the notes after them.", "structure": {"cell": {"a": 5.503, "b": 7.128, "c": 9.013, "alpha": 106.63, "beta": 97.98, "gamma": 100.36}, "sites": [["Sr", "2i", 0.2068, 0.2768, -0.0041], ["Mo", "2i", 0.1405, 0.8437, 0.5785], ["P", "2i", 0.1218, 0.5144, 0.7559], ["P", "2i", 0.3625, 0.0341, 0.2954], ["O", "2i", 0.086, 0.5705, 0.1716], ["O", "2i", 0.0703, 0.7215, 0.7404], ["O", "2i", 0.1074, 0.3724, 0.5866], ["O", "2i", 0.1609, 0.979, 0.3942], ["O", "2i", 0.2253, 0.0095, 0.1327], ["O", "2i", 0.3756, 0.5485, 0.859], ["O", "2i", 0.4229, 0.0863, 0.7103], ["O", "2i", 0.4736, 0.7549, 0.6018]], "relaxed_in": "r²SCAN+U (U = 2.7 eV on Mo)", "starting_structure": "a calculated one from the Alexandria database"}, "values": {"sites": {"Sr": {"Vzz_1e21_V_per_m2": 7.86, "asymmetry": 0.11, "isotope": "87Sr", "quadrupole_coupling_size_MHz": 58.0, "highest_NQR_line_MHz": 9.65}, "Mo": {"Vzz_1e21_V_per_m2": 8.96, "asymmetry": 0.35, "isotope": "95Mo", "quadrupole_coupling_size_MHz": 4.77, "highest_NQR_line_MHz": 1.4}, "P1": {"Vzz_1e21_V_per_m2": 3.81, "asymmetry": 0.9}, "P2": {"Vzz_1e21_V_per_m2": -4.51, "asymmetry": 0.17}, "O1": {"Vzz_1e21_V_per_m2": 7.36, "asymmetry": 0.4, "Vzz_axis": "towards a neighbouring P", "isotope": "17O", "quadrupole_coupling_size_MHz": 4.55, "highest_NQR_line_MHz": 1.33}, "O2": {"Vzz_1e21_V_per_m2": 8.76, "asymmetry": 0.35, "Vzz_axis": "at 15° to its shortest bond (to P)", "isotope": "17O", "quadrupole_coupling_size_MHz": 5.42, "highest_NQR_line_MHz": 1.59}, "O3": {"Vzz_1e21_V_per_m2": 9.44, "asymmetry": 0.38, "Vzz_axis": "at 15° to its shortest bond (to P)", "isotope": "17O", "quadrupole_coupling_size_MHz": 5.84, "highest_NQR_line_MHz": 1.71}, "O4": {"Vzz_1e21_V_per_m2": -9.63, "asymmetry": 0.95, "Vzz_axis": "at 86° to its shortest bond (to P)", "isotope": "17O", "quadrupole_coupling_size_MHz": 5.96, "highest_NQR_line_MHz": 1.59}, "O5": {"Vzz_1e21_V_per_m2": 8.17, "asymmetry": 0.22, "Vzz_axis": "towards a neighbouring P", "isotope": "17O", "quadrupole_coupling_size_MHz": 5.06, "highest_NQR_line_MHz": 1.5}, "O6": {"Vzz_1e21_V_per_m2": 7.81, "asymmetry": 0.3, "Vzz_axis": "towards a neighbouring P", "isotope": "17O", "quadrupole_coupling_size_MHz": 4.84, "highest_NQR_line_MHz": 1.43}, "O7": {"Vzz_1e21_V_per_m2": 7.26, "asymmetry": 0.29, "Vzz_axis": "at 22° to its shortest bond (to P)", "isotope": "17O", "quadrupole_coupling_size_MHz": 4.5, "highest_NQR_line_MHz": 1.33}, "O8": {"Vzz_1e21_V_per_m2": 8.0, "asymmetry": 0.82, "Vzz_axis": "at 30° to its shortest bond (to P)", "isotope": "17O", "quadrupole_coupling_size_MHz": 4.95, "highest_NQR_line_MHz": 1.35}}}, "ground_state": {"method": "r²SCAN+U", "program": "dft", "energy_above_hull_meV_per_atom": 98, "magnetic_order": "antiferromagnetic"}, "notes_on_the_results": {"notes": ["By Löwdin's projections, O2's p orbital along the axis of Vzz holds 1.53 electrons, and the two across it 1.74 each on average; O3's p orbital along the axis of Vzz holds 1.53 electrons, and the two across it 1.75 each on average; O4's p orbital along the axis of Vzz holds 1.83 electrons, and the two across it 1.63 each on average. These counts move charge from anions to cations, so they compare only between sites with like neighbours, and to about 0.03 electron. In our tests such counts followed large changes of a gradient, but not always those of about 10%.", "Where the asymmetry is near 1, Vzz's sign and axis say little.", "The remaining notes are on the crystal's structure and ground state.", "The electrons with a U may settle in several states, and this is the lowest that a search found in this cell.", "A U works against bonds between atoms of Mo or W, and favours moments in their place. In this crystal, atoms of Mo or W have moments, and their polyhedra share edges or faces. Not all such neighbours really bond. But if these do, their moments, their couplings and the gap may be false, and a form with shorter bonds may be more stable. An oxide may also seem much more stable than it is: of 36 with such moments, the U lowered the energy above the hull in 28, and by over 100 meV per atom in 11."]}, "run_times": {"this_property": ["r²SCAN+U single point with electric field gradients (24 atoms, 144 k-points, spin-polarised): 81 s on 16 vCPUs (AMD EPYC).", "r²SCAN+U single point (24 atoms, 144 k-points, spin-polarised): 2.1 min on 16 vCPUs (AMD EPYC).", "Together these used 56 vCPU-minutes."]}}